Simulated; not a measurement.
{"formula": "Th2Tl", "space_group": "I4/mcm", "property": "phonon-limited electrical resistivity", "method": {"name": "Harmonic phonons and their coupling to the electrons by linear response in r²SCAN, without spin–orbit coupling, and then the Boltzmann equation, whose result our own script scales to the converged plasma energy", "program": "dft", "known_error": "In our tests it gave 0.35 to 1.6 times the measured resistivities of 37 compounds, and typically 0.85 times."}, "notes": ["The mesh of phonons stands for a supercell 12 Å wide. The electrons' smearing of 0.4 eV, with which the phonons were calculated, can hide a weak charge-density wave. For the sums over the Fermi surface, the phonons and their coupling were interpolated onto a much denser mesh.", "The resistivity that is given without an axis is the inverse of the conductivity's mean over directions, the mean free path is a mean too, and the plasma energy a root mean square.", "The mean free path isn't scaled to the converged plasma energy, and its convergence with the mesh for the Fermi surface wasn't checked. With an eighth of the points on the mesh for the Fermi surface, the resistivity comes out within 1%, and the wire's differs by under 1%. The full mesh's density of states is within 3% of the converged one. The phonons' own mesh wasn't refined.", "Spin–orbit coupling is left out, which may matter with Th and Tl.", "In our tests on 20 superconductors, λ in r²SCAN was typically 1.5 times the value inferred from experiment."], "caution": "Some of these results are doubtful; see the notes after them.", "values": {"resistivity_300K_microohm_cm": 45, "resistivity_by_axis_300K_microohm_cm": {"a": 55, "c": 33}, "resistivity_rise_300K_percent_per_K": 0.34, "resistivity_77K_microohm_cm": 10, "resistivity_of_8nm_wire_along_best_of_three_axes_300K_microohm_cm": 47, "current_weighted_mean_free_path_300K_nm": 4.4, "drude_lifetime_300K_fs": 9.5, "electronic_thermal_conductivity_by_wiedemann_franz_300K_W_per_m_K": 16, "plasma_energy_eV": 3.4, "plasma_energy_by_axis_eV": {"a": 3.0, "c": 4.0}, "root_mean_square_fermi_speed_1e6_m_per_s": 0.43, "states_of_both_spins_at_fermi_level_per_eV_per_atom": 0.75, "electron_phonon_coupling_lambda": 0.44, "transport_electron_phonon_coupling": 0.42, "phonon_energy_below_which_half_of_the_transport_coupling_lies_meV": 7.1, "phonon_energy_below_which_half_of_the_resistivity_at_77K_lies_meV": 6.8}, "structure": {"cell": {"a": 7.789, "c": 6.18}, "sites": [["Th", "8h", 0.1516, 0.6516, 0], ["Tl", "4a", 0, 0, 0.25]], "relaxed_in": "r²SCAN", "starting_structure": "a calculated one from the Materials Project"}, "ground_state": {"method": "r²SCAN", "program": "dft", "energy_above_hull_meV_per_atom": 3, "magnetic_order": "none"}, "notes_on_the_results": {"notes": ["The density of states is averaged over much less than 0.1 eV, and a mean over that range differs from it.", "In μΩ cm, the resistivity is 1207 times the transport coupling, λ_tr, over the square of the plasma energy in eV, times 0.99 for how fully 300 K excites the phonons, and times 1.04 for the rest: the current favours the states that scatter least, and the bands change within kT of the Fermi level. The rise with temperature and the value at 77 K are by Ziman's formula, which at 77 K lay 10 to 80% above the full Boltzmann equation in our tests.", "The wire is a square one along c, the best of three directions at right angles, whose walls scatter every electron diffusely. Wires in other directions may differ: in our two tests on cubic metals, they gave up to 7% more in NiAl, and about twice as much in ReO₃."]}, "run_times": {"this_property": ["r²SCAN single point, 2 runs (6 atoms): 3 s (45 k-points) and 43 s (8×8×8 k-mesh) on 4 vCPUs.", "r²SCAN relaxation (6 atoms, 192 k-points, 3 steps): 12 s on 4 vCPUs (Intel Xeon 6975P-C).", "r²SCAN DFPT electron–phonon coupling with its ground state, Boltzmann resistivity and Eliashberg equations (6 atoms, 6×6×6 k-mesh, 2×2×2 q-mesh, 14×14×14 fine k- and q-mesh): 35 min on 16 vCPUs (Intel Xeon).", "Together these used 9.3 vCPU-hours."]}}